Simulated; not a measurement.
{"formula": "C6H5O3N", "space_group": "P2_1/m", "property": "effective masses", "method": {"name": "r²SCAN+rVV10 without spin–orbit coupling or phonons, as the bare bands' conductivity masses, averaged over each edge's carriers at 300 K", "program": "The DFT code and BoltzTraP2 26.3.1"}, "notes": ["A carrier's mass is the harmonic mean over directions.", "The distance to the next band is the least at one k-point, among the states within 0.1 eV of the edge.", "Coordinates of k are in the reciprocal axes of the conventional cell.", "The remaining notes are on the crystal's structure and ground state.", "In a crystal of molecules, the gap in r²SCAN+rVV10 was typically 35 to 45% narrower than by G₀W₀ in our tests."], "caution": "Some of these results are doubtful; see the notes after them.", "values": {"electron_mass_mₑ": 2.3, "electron_masses_by_direction_mₑ": {"at 9° from [101]": 1.3, "along b": 2.6, "along [10−1]": 8.0}, "electron_density_of_states_mass_mₑ": 3.1, "effective_density_of_conduction_states_at_300_K_per_cm3": 1.4e+20, "conduction_bottom_at": "Γ", "distance_to_the_next_conduction_band_eV": 0.34, "hole_mass_mₑ": 3.1, "hole_masses_by_direction_mₑ": {"along b": 2.1, "at 4° from the normal to the bc plane": 2.9, "at 4° from c": 6.2}, "hole_density_of_states_mass_mₑ": 2.9, "effective_density_of_valence_states_at_300_K_per_cm3": 1.2e+20, "valence_top_at": "zone-boundary point k = (0.5, 0, 0)", "distance_to_the_next_valence_band_eV": 0.4}, "structure": {"cell": {"a": 6.756, "b": 5.844, "c": 7.761, "beta": 112.5}, "sites": [["C", "2e", 0.0231, 0.25, 0.3868], ["C", "2e", 0.0433, 0.25, 0.0873], ["C", "2e", 0.2445, 0.25, 0.47], ["C", "2e", 0.2636, 0.25, 0.1722], ["C", "2e", 0.355, 0.25, 0.6779], ["C", "2e", 0.9195, 0.25, 0.1945], ["H", "2e", 0.3682, 0.25, 0.0963], ["H", "2e", 0.606, 0.25, 0.6276], ["H", "2e", 0.7465, 0.25, 0.1293], ["H", "2e", 0.9355, 0.25, 0.4776], ["H", "2e", 0.9728, 0.25, 0.9367], ["O", "2e", 0.2519, 0.25, 0.7763], ["O", "2e", 0.5662, 0.25, 0.7449], ["O", "2e", 0.5727, 0.25, 0.433], ["N", "2e", 0.3613, 0.25, 0.3596]], "relaxed_in": "r²SCAN+rVV10", "starting_structure": "a measured one from the Crystallography Open Database"}, "ground_state": {"method": "r²SCAN+rVV10", "program": "dft", "energy_above_hull_meV_per_atom": 335, "magnetic_order": "none"}, "notes_on_the_results": {"notes": ["The remaining notes are on the crystal's structure and ground state.", "Another structure of this formula, in space group P-1, made of separate C₆H₅O₃N molecules whose atoms are bonded differently, lies 160 meV per atom below the crystal."], "on_the_method": {"known_error": "We have no test on crystals of molecules or on bands as narrow as its holes', whose masses depend strongly on the functional, and whose real carriers often hop as small polarons."}}, "run_times": {"this_property": ["r²SCAN+rVV10 single point with band energies, 5 runs (30 atoms, 36 k-points): from 9 s (bands at 142 k-points) to 39 s (bands at 320 k-points) on 16 vCPUs (Intel Xeon), summing to 1.8 min.", "BoltzTraP2, band interpolation and Boltzmann transport (30 atoms, 4 bands, 449 irreducible k-points): 5 s on 4 vCPUs (AMD EPYC).", "Together these used 30 vCPU-minutes."]}}